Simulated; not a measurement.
{"property": "energy of a planar fault", "host": "BN", "host_structure": "zinc-blende", "fault": "coherent twin boundary on (1 1 1)", "condition": "2×10²⁰ free electrons per cm³", "series": ["The coherent twin boundary on (1 1 1) in zinc-blende BN, by free carriers"], "definition": "The energy is the excess over the perfect crystal, for each unit of the fault's area. The twin is a rotated one, which keeps the crystal's polarity. The carriers have a uniform background of opposite charge in place of dopants, in the neutral crystal's lattice. The smearing weakens their binding, and a deep level can draw only on the carriers of this short cell.", "method": "r²SCAN, with plane waves and PAW, in a periodic cell of 68 atoms with no vacuum, and two boundaries in its 71 Å. The stacking defines the structure, so none was searched for. The atoms and the cell relaxed along the normal, keeping the threefold symmetry. The plane waves faded out smoothly about a cutoff of 510 eV, with Gaussian smearing of 0.1 eV, and energies are taken to zero width. It was relaxed on 20×20×1 k-points, and its energy is on 40×40×2. The DFT code's search for lower electronic states ran on each final structure, and included magnetic ones. HSE06, PBEsol and LDA repeated it as single points on r²SCAN's structures, at 480, 480 and 480 eV. The structures were scaled by 0.999 for PBEsol and 0.992 for LDA, which brings the pure host to that functional's own volume. HSE06 took the coarser mesh, and its energies add r²SCAN's change from that to the finer one. There is no spin–orbit coupling, and no vibration or temperature. Neighbours are listed out to 1.91 Å, or to 1.22 times the nearest one's distance if that is more.", "known_errors": "Against measured intrinsic, I2 and single Shockley faults in 20 semiconductors, the median error was 10% (6 mJ/m²) in r²SCAN, 11% in HSE06, 18% in PBEsol and 29% in LDA. r²SCAN missed by a factor of 1.7 to 4.6 in ZnO, where it was low, and in GaN, InN, BeO, ZnS and ZnSe, where it was high. Other stackings' energies weren't checked. Cells half as long again moved 14 faults' energies by 1.2 mJ/m² (0.5%) on average, and at most by 9 (2.5%). The effect of strain or of carriers hasn't been checked against measurements.", "fault_energy_mJ_per_m2": {"r2SCAN": 101, "HSE06": 102, "PBEsol": 84.5, "LDA": 91.0}, "agreement": "The methods agree on the sign. They span 17.5, or 18% of their mean size.", "at_the_fault_r2SCAN": {"energy_for_each_cell_of_the_plane_meV": 35.6, "area_of_that_cell_ang2": 5.64, "on_the_coarser_mesh_mJ_per_m2": 101, "expansion_along_the_normal_ang": 0.019, "layers_by_cubic_or_hexagonal_stacking": "cccccccchcccccccccccccccchcccccccc", "nearest_inequivalent_atoms": [{"element": "B", "height_ang": -4.96, "stacking": "cubic", "neighbours_ang": "4 N at 1.563", "bader_charge_e": 2.26}, {"element": "N", "height_ang": -3.4, "stacking": "cubic", "neighbours_ang": "4 B at 1.563", "bader_charge_e": -2.26}, {"element": "B", "height_ang": -2.88, "stacking": "cubic", "neighbours_ang": "4 N at 1.563", "bader_charge_e": 2.26}, {"element": "N", "height_ang": -1.31, "stacking": "cubic", "neighbours_ang": "4 B at 1.564", "bader_charge_e": -2.27}, {"element": "B", "height_ang": -0.79, "stacking": "hexagonal", "neighbours_ang": "3 N at 1.564, 1 N at 1.576", "bader_charge_e": 2.26}, {"element": "N", "height_ang": 0.79, "stacking": "hexagonal", "neighbours_ang": "3 B at 1.564, 1 B at 1.576", "bader_charge_e": -2.26}, {"element": "B", "height_ang": 1.31, "stacking": "cubic", "neighbours_ang": "4 N at 1.563", "bader_charge_e": 2.26}, {"element": "N", "height_ang": 2.87, "stacking": "cubic", "neighbours_ang": "4 B at 1.562", "bader_charge_e": -2.26}, {"element": "B", "height_ang": 3.4, "stacking": "cubic", "neighbours_ang": "4 N at 1.563", "bader_charge_e": 2.26}, {"element": "N", "height_ang": 4.96, "stacking": "cubic", "neighbours_ang": "4 B at 1.563", "bader_charge_e": -2.26}]}, "perfect_crystal_r2SCAN": {"space_group": "F-43m (216)", "unstrained_cell_to_which_the_indices_refer": {"a_ang": 3.61, "b_ang": 3.61, "c_ang": 3.61, "alpha": 90.0, "beta": 90.0, "gamma": 90.0}, "bulk_modulus_at_fixed_shape_and_sites_GPa": 391, "unstrained_gap_eV": 5.0, "atoms": [{"element": "N", "neighbours_ang": "4 B at 1.563", "bader_charge_e": -2.26}, {"element": "B", "neighbours_ang": "4 N at 1.563", "bader_charge_e": 2.26}]}, "structure_r2SCAN": {"space_group": "P6_3mc (186)", "cell_ang": [[2.552, 0.0, 0.0], [1.276, 2.21, 0.0], [0.0, 0.0, 70.895]], "atoms_ang": ["B 0.000 0.000 -0.020", "N 0.000 0.000 1.543", "B 2.552 1.474 2.064", "N 2.552 1.474 3.628", "B 1.276 0.737 4.148", "N 1.276 0.737 5.712", "B 0.000 0.000 6.232", "N 0.000 0.000 7.797", "B 2.552 1.474 8.316", "N 2.552 1.474 9.881", "B 1.276 0.737 10.401", "N 1.276 0.737 11.965", "B 0.000 0.000 12.485", "N 0.000 0.000 14.050", "B 2.552 1.474 14.570", "N 2.552 1.474 16.133", "B 1.276 0.737 16.658", "N 1.276 0.737 18.234", "B 2.552 1.474 18.758", "N 2.552 1.474 20.320", "B 0.000 0.000 20.842", "N 0.000 0.000 22.404", "B 1.276 0.737 22.926", "N 1.276 0.737 24.487", "B 2.552 1.474 25.009", "N 2.552 1.474 26.571", "B 0.000 0.000 27.093", "N 0.000 0.000 28.655", "B 1.276 0.737 29.177", "N 1.276 0.737 30.739", "B 2.552 1.474 31.260", "N 2.552 1.474 32.823", "B 0.000 0.000 33.344", "N 0.000 0.000 34.907", "B 1.276 0.737 35.428", "N 1.276 0.737 36.991", "B 2.552 1.474 37.512", "N 2.552 1.474 39.075", "B 0.000 0.000 39.596", "N 0.000 0.000 41.160", "B 1.276 0.737 41.680", "N 1.276 0.737 43.244", "B 2.552 1.474 43.764", "N 2.552 1.474 45.329", "B 0.000 0.000 45.848", "N 0.000 0.000 47.413", "B 1.276 0.737 47.933", "N 1.276 0.737 49.497", "B 2.552 1.474 50.017", "N 2.552 1.474 51.581", "B 0.000 0.000 52.106", "N 0.000 0.000 53.682", "B 2.552 1.474 54.206", "N 2.552 1.474 55.767", "B 1.276 0.737 56.289", "N 1.276 0.737 57.851", "B 0.000 0.000 58.373", "N 0.000 0.000 59.935", "B 2.552 1.474 60.457", "N 2.552 1.474 62.019", "B 1.276 0.737 62.541", "N 1.276 0.737 64.103", "B 0.000 0.000 64.624", "N 0.000 0.000 66.186", "B 2.552 1.474 66.708", "N 2.552 1.474 68.270", "B 1.276 0.737 68.792", "N 1.276 0.737 70.355"]}, "notes_on_the_results": {"doubts": ["In HSE06 the DFT code warned of excitonic_instability. That is a numerical caution on a cell with little or no gap, and not a finding."]}, "run_times": ["r²SCAN relaxation of the perfect crystal, in the DFT code (2 atoms): 6 s on 8 vCPUs (AMD EPYC).", "r²SCAN relaxation of a fault, with single points of it and of the perfect crystal, in the DFT code, in which at least one calculation stopped for want of memory (68 atoms): 2,873 s on 16 vCPUs (Intel Xeon).", "HSE06 single points on r²SCAN's structures, in the DFT code (68 atoms): 979 s on 32 vCPUs (AMD EPYC).", "PBEsol search for the perfect crystal's volume, in the DFT code (2 atoms): 4 s on 8 vCPUs (AMD EPYC).", "PBEsol single points on r²SCAN's structures, in the DFT code (68 atoms): 227 s on 32 vCPUs (AMD EPYC).", "LDA search for the perfect crystal's volume, in the DFT code (2 atoms): 3 s on 8 vCPUs (AMD EPYC).", "LDA single points on r²SCAN's structures, in the DFT code (68 atoms): 775 s on 32 vCPUs (AMD EPYC 9755)."]}